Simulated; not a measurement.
{"formula": "Ba2CaMoO6", "space_group": "Fm-3m", "property": "shifts of the vibrations at Γ with pressure", "method": {"name": "harmonic modes at Γ, from force constants by perturbation theory in r²SCAN, in cells with 2% less and more volume, with the shape and atoms relaxed", "program": "The DFT code, with our own scripts for the modes and their slopes", "known_error": "In our tests on 14 insulators without moments, half of 62 measured slopes, all under 10 cm⁻¹ per GPa, were met within 0.4, and nine in ten within 1.1."}, "notes": ["A Grüneisen parameter is −d ln ν/d ln V, and a slope is that times the frequency over the bulk modulus, both at zero pressure and 0 K.", "A line whose frequency is imaginary or zero is given no shift.", "In our tests, two codes' Grüneisen parameters differed by up to 0.15 for lines above 170 cm⁻¹, and mostly by up to 0.4 for those from 90 to 150, and none under 90 was compared. For a line near 90 cm⁻¹ that pressure softens fast, they were −5.9 and −4.4.", "Polar modes are taken at their transverse frequencies.", "A negative frequency is an imaginary one.", "The remaining notes are on the crystal's structure and ground state.", "The gap in r²SCAN is typically 20 to 30% too narrow, by our tests."], "caution": "Some of these results are doubtful; see the notes after them.", "structure": {"cell": {"a": 8.391}, "sites": [["Ba", "8c", 0.25, 0.25, 0.25], ["Ca", "4a", 0, 0, 0], ["Mo", "4b", 0.5, 0.5, 0.5], ["O", "24e", 0.2712, 0, 0]], "relaxed_in": "r²SCAN", "starting_structure": "a measured one from the Crystallography Open Database"}, "values": {"highest_mode_slope_cm-1_per_GPa": null, "highest_mode_gruneisen_parameter": null, "least_gruneisen_parameter_of_modes_from_50_cm-1": null, "modes": [{"frequency_cm-1": -77, "symmetry": "T1g", "allowed_in": "neither Raman nor infrared", "gruneisen_parameter": null, "slope_cm-1_per_GPa": null, "kinetic_energy_and_motion": "O 100%; turns MoO₆ groups"}, {"frequency_cm-1": 94, "symmetry": "T2g", "allowed_in": "Raman", "gruneisen_parameter": null, "slope_cm-1_per_GPa": null, "kinetic_energy_and_motion": "Ba 100%"}, {"frequency_cm-1": 95, "symmetry": "T1u", "allowed_in": "infrared", "gruneisen_parameter": null, "slope_cm-1_per_GPa": null, "kinetic_energy_and_motion": "Ba 43%, O 38%, Mo 16%"}, {"frequency_cm-1": 172, "symmetry": "T2u", "allowed_in": "neither Raman nor infrared", "gruneisen_parameter": null, "slope_cm-1_per_GPa": null, "kinetic_energy_and_motion": "O 100%; bends MoO₆ groups"}, {"frequency_cm-1": 249, "symmetry": "T1u", "allowed_in": "infrared", "gruneisen_parameter": null, "slope_cm-1_per_GPa": null, "kinetic_energy_and_motion": "Ca 52%, O 36%"}, {"frequency_cm-1": 338, "symmetry": "T1u", "allowed_in": "infrared", "gruneisen_parameter": null, "slope_cm-1_per_GPa": null, "kinetic_energy_and_motion": "Mo 50%, Ca 37%"}, {"frequency_cm-1": 403, "symmetry": "T2g", "allowed_in": "Raman", "gruneisen_parameter": null, "slope_cm-1_per_GPa": null, "kinetic_energy_and_motion": "O 100%; bends MoO₆ groups"}, {"frequency_cm-1": 556, "symmetry": "Eg", "allowed_in": "Raman", "gruneisen_parameter": null, "slope_cm-1_per_GPa": null, "kinetic_energy_and_motion": "O 100%; stretches Mo–O antisymmetrically"}, {"frequency_cm-1": 577, "symmetry": "T1u", "allowed_in": "infrared", "gruneisen_parameter": null, "slope_cm-1_per_GPa": null, "kinetic_energy_and_motion": "O 94%; stretches Mo–O antisymmetrically"}, {"frequency_cm-1": 811, "symmetry": "A1g", "allowed_in": "Raman", "gruneisen_parameter": null, "slope_cm-1_per_GPa": null, "kinetic_energy_and_motion": "O 100%; stretches Mo–O symmetrically"}], "bulk_modulus_GPa": 123}, "measured": ["The measured highest Raman-active phonon that isn't an LO mode is 802 cm⁻¹, by Raman scattering (Liegeois-Duyckaerts and Tarte, Spectrochimica Acta Part A, 1974).", "A measured frequency includes anharmonicity, which a harmonic one leaves out, and a mode that the measurement doesn't see can lie higher."], "ground_state": {"method": "r²SCAN", "program": "dft", "energy_above_hull_meV_per_atom": 0, "magnetic_order": "none"}, "notes_on_the_results": {"notes": ["An imaginary frequency means that in r²SCAN the crystal would distort along that vibration. Moving the atoms along the vibration at 77i cm⁻¹ would lower the space group to I4/m, R-3 or C2/m, or further, depending on how its components are combined.", "No shift counts as a value, since the structure is unstable as calculated.", "Its harmonic spectrum, by frozen waves, has a mode of 77i cm⁻¹ at Γ, so the crystal may distort at 0 K, and all of this is for the undistorted structure."]}, "run_times": {"this_property": ["r²SCAN relaxation in a fixed cell, 3 runs (10 atoms, 7×7×7 k-mesh): from 10 s (1 step) to 13 s (3 steps) on 4 vCPUs (AMD EPYC), summing to 34 s.", "r²SCAN DFPT Γ-point phonons with their ground state, 3 runs (10 atoms, 5×5×5 k-mesh): 13 to 14 s each on 16 vCPUs (AMD EPYC), summing to 41 s.", "Together these used 13 vCPU-minutes."]}}